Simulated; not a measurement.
{"formula": "Ba6IrPd2", "space_group": "Pnnm", "property": "Bader charges", "method": {"name": "r²SCAN, with Bader's analysis of the density", "program": "our DFT code", "known_error": "In our tests on over 100 crystals, our DFT code's and VASP's mean charges of an element differed by 0.01 e in the median, and by about 0.3 e at most, in perchlorates, where our DFT code's match a calculation with all the electrons."}, "notes": ["Sites are numbered by element in the order of the structure's list, and are given only where an element's atoms differ by 0.05 e or more.", "A Bader charge is not an oxidation state: in a salt it's usually smaller, and in an alloy it also counts how the atoms share the space.", "Our own script averages the atoms' charges, and gives any maximum of the density on a bond between two like atoms of a non-metal or metalloid to those atoms.", "Electrons between the atoms, as in an electride, count as an atom's unless the density has a maximum there.", "The values leave out spin–orbit coupling."], "caution": "The crystal's structure or ground state is in some doubt; see the notes after the results.", "values": {"mean_charges_e": {"Ba": 0.89, "Ir": -2.03, "Pd": -1.65}, "charges_of_unlike_sites_e": {"Ba1": 0.85, "Ba2": 0.91}, "mean_basin_volumes_Å3": {"Ba": 43.0, "Ir": 45.1, "Pd": 47.2}}, "structure": {"cell": {"a": 7.551, "b": 7.899, "c": 13.333}, "sites": [["Ba", "4g", 0.2151, 0.322, 0], ["Ba", "8h", 0.2326, 0.8366, 0.1616], ["Ir", "2a", 0, 0, 0], ["Pd", "4f", 0, 0.5, 0.1798]], "relaxed_in": "r²SCAN", "starting_structure": "a calculated one from the Alexandria database"}, "ground_state": {"method": "r²SCAN", "program": "our DFT code", "energy_above_hull_meV_per_atom": 17, "magnetic_order": "ferromagnetic", "kind_of_order_is_decided_in_this_method": false}, "notes_on_the_results": {"notes": ["The remaining notes are on the crystal's structure and ground state.", "The magnetic order is undecided, since a rougher run with opposed spins, which are slight within the atomic spheres, ended near or below parallel spins and wasn't followed up. DFT often gives a metal weak moments that the real one lacks, so this one's may not be real."]}, "run_times": {"this_property": ["Our DFT code, r²SCAN single point with Bader charges (18 atoms, 120 k-points, spin-polarised): 2.5 min on 16 vCPUs (AMD EPYC)."]}}